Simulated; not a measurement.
{"formula": "B4C", "space_group": "R-3m", "property": "cell", "units": {"volume": "Å³ per atom", "a": "Å", "c": "Å"}, "notes": ["A calculated cell leaves out zero-point and thermal expansion, unless its method names them.", "The starting structure is a calculated one from the Materials Project, with 15 atoms in the primitive cell.", "This is the ideal B₁₂(CCC) structure that was first published. Real boron carbide has mostly B₁₁C icosahedra and C–B–C chains, and a model of that is calculated apart.", "A method without structure_from relaxed the crystal itself. Its time sums all of its runs on this crystal, with any search of magnetic orders. A method with structure_from starts from that ground state, whose runs its time leaves out, and so does one with relaxed_again_from, which then relaxes the crystal by its own method. Runs on elements and free atoms, which many crystals share, are mostly left out too. Machines differ, so like runs' times can differ severalfold. K-points are counted before symmetry."], "calculated": {"learned potentials": [{"method": "MACE-MPA-0 (a learned potential that was trained on PBE), at its own relaxed structure and not DFT's", "program": "UPET 0.3.1; MACE 0.3.16; ASE 3.30", "calculation": "a look by learned potentials", "values": {"volume": 7.42}, "vCPU_hours": 0.29, "longest_run": "The learned potentials MACE-MPA-0, PET-MAD, PET-OMat and PET-OMATPES, relaxation in each (28 atoms): 69 s on 4 vCPUs (AMD EPYC)", "time_is_shared_with": ["PET-MAD", "PET-OMATPES", "PET-OMat"]}, {"method": "PET-MAD (a learned potential that was trained on r²SCAN), at its own relaxed structure and not DFT's", "program": "UPET 0.3.1; MACE 0.3.16; ASE 3.30", "calculation": "a look by learned potentials", "values": {"volume": 7.36}, "vCPU_hours": 0.29, "longest_run": "The learned potentials MACE-MPA-0, PET-MAD, PET-OMat and PET-OMATPES, relaxation in each (28 atoms): 69 s on 4 vCPUs (AMD EPYC)", "time_is_shared_with": ["PET-OMATPES", "PET-OMat", "MACE-MPA-0"]}, {"method": "PET-OMat (a learned potential that was trained on PBE), at its own relaxed structure and not DFT's", "program": "UPET 0.3.1; MACE 0.3.16; ASE 3.30", "calculation": "a look by learned potentials", "values": {"volume": 7.43}, "vCPU_hours": 0.29, "longest_run": "The learned potentials MACE-MPA-0, PET-MAD, PET-OMat and PET-OMATPES, relaxation in each (28 atoms): 69 s on 4 vCPUs (AMD EPYC)", "time_is_shared_with": ["PET-MAD", "PET-OMATPES", "MACE-MPA-0"]}, {"method": "PET-OMATPES (a learned potential that was trained on r²SCAN), at its own relaxed structure and not DFT's", "program": "UPET 0.3.1; MACE 0.3.16; ASE 3.30", "calculation": "a look by learned potentials", "values": {"volume": 7.38}, "vCPU_hours": 0.29, "longest_run": "The learned potentials MACE-MPA-0, PET-MAD, PET-OMat and PET-OMATPES, relaxation in each (28 atoms): 69 s on 4 vCPUs (AMD EPYC)", "time_is_shared_with": ["PET-MAD", "PET-OMat", "MACE-MPA-0"]}], "the local density approximation": [{"method": "LDA", "program": "our DFT code", "values": {"volume": 7.16, "a": 5.575, "c": 11.966}, "vCPU_hours": 0.042, "longest_run": "Our DFT code, LDA single point with band energies (15 atoms, 80 k-points, bands at 67 k-points): 7 s on 4 vCPUs (Intel Xeon)"}], "GGAs": [{"method": "AM05", "program": "VASP 6.6.1", "values": {"volume": 7.32, "a": 5.617, "c": 12.058}}, {"method": "BLYP", "program": "our DFT code", "values": {"volume": 7.55, "a": 5.676, "c": 12.169}, "vCPU_hours": 0.038, "longest_run": "Our DFT code, BLYP relaxation (15 atoms, 80 k-points, 6 steps): 6 s on 4 vCPUs (Intel Xeon)"}, {"method": "PBE", "program": "VASP 6.6.1", "values": {"volume": 7.42, "a": 5.642, "c": 12.107}}, {"method": "PBE", "program": "our DFT code", "values": {"volume": 7.42, "a": 5.643, "c": 12.109}, "vCPU_hours": 0.06, "longest_run": "Our DFT code, PBE single point (15 atoms, 80 k-points, spin-polarised): 15 s on 4 vCPUs (Intel Xeon)"}, {"method": "PBEsol", "program": "our DFT code", "values": {"volume": 7.32, "a": 5.617, "c": 12.06}, "vCPU_hours": 0.053, "longest_run": "Our DFT code, PBEsol relaxation (15 atoms, 80 k-points, 6 steps): 18 s on 4 vCPUs (Intel Xeon)"}, {"method": "PBEsol", "program": "VASP 6.6.1", "values": {"volume": 7.32, "a": 5.617, "c": 12.06}}, {"method": "revPBE", "program": "our DFT code", "values": {"volume": 7.52, "a": 5.668, "c": 12.166}, "vCPU_hours": 0.041, "longest_run": "Our DFT code, revPBE relaxation (15 atoms, 80 k-points, 6 steps): 7 s on 4 vCPUs (Intel Xeon)"}, {"method": "RPBE", "program": "our DFT code", "values": {"volume": 7.55, "a": 5.676, "c": 12.182}, "vCPU_hours": 0.038, "longest_run": "Our DFT code, RPBE relaxation (15 atoms, 80 k-points, 6 steps): 5 s on 4 vCPUs (Intel Xeon)"}, {"method": "PBEsol, at 300 K with vibrations, on the crystal relaxed again in that", "program": "Our DFT code; the learned potential PET-OMAD; the learned potential PET-MAD; the learned potential PET-OMat", "relaxed_again_from": "r²SCAN", "calculation": "quasi-harmonic phonons", "notes": ["Learned potentials only chose its wavevectors and screened its stability."], "values": {"volume": 7.42}, "details": {"volume": "and 7.32 without them"}, "vCPU_hours": 1.7, "longest_run": "Our DFT code, PBEsol single point (30 atoms, 108 k-points): 18 s on 16 vCPUs (Intel Xeon)"}], "GGAs with dispersion forces": [{"method": "BEEF-vdW", "program": "VASP 6.6.1", "values": {"volume": 7.43, "a": 5.647, "c": 12.114}}, {"method": "optB86b-vdW", "program": "VASP 6.6.1", "values": {"volume": 7.42, "a": 5.642, "c": 12.108}}, {"method": "optB88-vdW", "program": "VASP 6.6.1", "values": {"volume": 7.42, "a": 5.645, "c": 12.106}}, {"method": "PBE+D3", "program": "our DFT code", "values": {"volume": 7.28, "a": 5.609, "c": 12.034}, "vCPU_hours": 0.07, "longest_run": "Our DFT code, PBE+D3 single point with band energies (15 atoms, 80 k-points, bands at 67 k-points): 11 s on 4 vCPUs (Intel Xeon)"}, {"method": "rev-vdW-DF2", "program": "VASP 6.6.1", "values": {"volume": 7.39, "a": 5.635, "c": 12.091}}, {"method": "revPBE+D3", "program": "our DFT code", "values": {"volume": 7.24, "a": 5.598, "c": 12.007}, "vCPU_hours": 0.051, "longest_run": "Our DFT code, revPBE+D3 relaxation (15 atoms, 80 k-points, 6 steps): 14 s on 4 vCPUs (Intel Xeon)"}, {"method": "rVV10", "program": "VASP 6.6.1", "values": {"volume": 7.44, "a": 5.651, "c": 12.112}}, {"method": "vdW-DF-cx", "program": "VASP 6.6.1", "values": {"volume": 7.42, "a": 5.642, "c": 12.115}}, {"method": "vdW-DF2", "program": "VASP 6.6.1", "values": {"volume": 7.56, "a": 5.681, "c": 12.166}}, {"method": "vdW-DF3-opt2", "program": "VASP 6.6.1", "values": {"volume": 7.36, "a": 5.629, "c": 12.077}}], "meta-GGAs": [{"method": "LAK", "program": "VASP 6.6.1", "values": {"volume": 7.46, "a": 5.655, "c": 12.12}}, {"method": "MS2", "program": "VASP 6.6.1", "values": {"volume": 7.31, "a": 5.609, "c": 12.074}}, {"method": "revTPSS", "program": "VASP 6.6.1", "values": {"volume": 7.34, "a": 5.622, "c": 12.07}}, {"method": "r²SCAN", "program": "our DFT code", "values": {"volume": 7.37, "a": 5.632, "c": 12.076}, "vCPU_hours": 0.054, "longest_run": "Our DFT code, r²SCAN relaxation (15 atoms, 80 k-points, 6 steps): 10 s on 4 vCPUs (Intel Xeon)"}, {"method": "r²SCAN", "program": "VASP 6.6.1", "values": {"volume": 7.37, "a": 5.632, "c": 12.07}}, {"method": "r²SCAN", "program": "ABINIT 10.8.3", "values": {"volume": 7.38, "a": 5.634, "c": 12.077}}, {"method": "r²SCAN+D3", "program": "our DFT code", "values": {"volume": 7.31, "a": 5.617, "c": 12.041}, "vCPU_hours": 0.079, "longest_run": "Our DFT code, r²SCAN+D3 single point (15 atoms, 80 k-points, spin-polarised): 28 s on 4 vCPUs (Intel Xeon)"}, {"method": "r²SCAN+D4", "program": "our DFT code", "values": {"volume": 7.32, "a": 5.62, "c": 12.048}, "vCPU_hours": 0.083, "longest_run": "Our DFT code, r²SCAN+D4 relaxation (15 atoms, 80 k-points, 5 steps): 28 s on 4 vCPUs (Intel Xeon)"}, {"method": "r²SCAN+rVV10", "program": "our DFT code", "values": {"volume": 7.35, "a": 5.628, "c": 12.067}, "vCPU_hours": 0.083, "longest_run": "Our DFT code, r²SCAN+rVV10 relaxation (15 atoms, 80 k-points, 5 steps): 14 s on 4 vCPUs (Intel Xeon)"}, {"method": "r²SCAN-L", "program": "VASP 6.6.1", "values": {"volume": 7.39, "a": 5.635, "c": 12.094}}, {"method": "SCAN", "program": "VASP 6.6.1", "values": {"volume": 7.32, "a": 5.62, "c": 12.048}}, {"method": "r²SCAN, at 300 K with vibrations", "program": "Our DFT code; the learned potential PET-OMAD; the learned potential PET-MAD; the learned potential PET-OMat", "structure_from": "r²SCAN", "calculation": "quasi-harmonic phonons", "notes": ["Learned potentials only chose its wavevectors and screened its stability."], "values": {"volume": 7.47}, "details": {"volume": "and 7.37 without them"}, "vCPU_hours": 3.1, "longest_run": "Our DFT code, r²SCAN single point (30 atoms, 108 k-points): 40 s on 16 vCPUs (Intel Xeon)"}], "hybrid functionals": [{"method": "B3LYP", "program": "our DFT code", "values": {"volume": 7.41, "a": 5.643, "c": 12.087}, "vCPU_hours": 0.44, "longest_run": "Our DFT code, B3LYP single point with band energies (15 atoms, 80 k-points, bands at 5 k-points): 63 s on 16 vCPUs (Intel Xeon)"}, {"method": "HSE06", "program": "our DFT code", "values": {"volume": 7.31, "a": 5.616, "c": 12.045}, "vCPU_hours": 0.23, "longest_run": "Our DFT code, HSE06 relaxation (15 atoms, 50 k-points, 4 steps): 18 s on 16 vCPUs (Intel Xeon)"}, {"method": "HSE06", "program": "VASP 6.6.1", "values": {"volume": 7.3, "a": 5.616, "c": 12.031}}, {"method": "HSE06+D3", "program": "our DFT code", "values": {"volume": 7.19, "a": 5.585, "c": 11.97}, "vCPU_hours": 0.89, "longest_run": "Our DFT code, HSE06+D3 relaxation (15 atoms, 50 k-points, 5 steps): 2.2 min on 16 vCPUs (Intel Xeon)"}, {"method": "HSEsol", "program": "our DFT code", "values": {"volume": 7.25, "a": 5.599, "c": 12.01}, "vCPU_hours": 0.46, "longest_run": "Our DFT code, HSEsol single point with band energies (15 atoms, 80 k-points, bands at 5 k-points): 64 s on 16 vCPUs (Intel Xeon)"}, {"method": "PBE0", "program": "our DFT code", "values": {"volume": 7.31, "a": 5.616, "c": 12.043}, "vCPU_hours": 0.23, "longest_run": "Our DFT code, PBE0 relaxation (15 atoms, 50 k-points, 4 steps): 19 s on 16 vCPUs (Intel Xeon)"}, {"method": "r²SCAN0", "program": "our DFT code", "values": {"volume": 7.29, "a": 5.614, "c": 12.019}, "vCPU_hours": 0.96, "longest_run": "Our DFT code, r²SCAN0 relaxation (15 atoms, 50 k-points, 5 steps): 2.2 min on 16 vCPUs (Intel Xeon)"}, {"method": "r²SCANh", "program": "our DFT code", "values": {"volume": 7.34, "a": 5.624, "c": 12.055}, "vCPU_hours": 0.39, "longest_run": "Our DFT code, r²SCANh single point with band energies (15 atoms, 80 k-points, bands at 5 k-points): 53 s on 16 vCPUs (Intel Xeon)"}], "quantum Monte Carlo and coupled clusters": [{"method": "AFQMC", "program": "Our DFT code; VASP 6.6.1", "structure_from": "r²SCAN", "calculation": "AFQMC on the volume", "qualified_as": {"volume": "in a supercell of 15 atoms, carried to the infinite crystal by the RPA"}, "uncertainty_of_the_calculation": {"volume": 0.08}, "notes": ["Our DFT code calculated the energy by auxiliary-field quantum Monte Carlo (AFQMC) at 6.67, 7.37 and 8.15 Å³ per atom, in a supercell of 15 atoms at one k-point, with a basis made from PBEsol's orbitals. VASP carried it to the infinite crystal by the random-phase approximation (RPA) on Hartree–Fock orbitals. The cell's shape changes as it does under a slight pressure in r²SCAN. At each volume, r²SCAN relaxed the atoms."], "values": {"volume": 7.37}}]}, "without_a_value": [{"methods": ["OFR2 in VASP"], "why": "Our set-up doesn't run it."}]}